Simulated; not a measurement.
{"step": "Ti(Cp)* → Ti(cyclo[CCHCHCHCH])* + H*", "abbreviations": {"Cp": "cyclopentadienyl, C5H5"}, "face": "TiSi(210)", "about": "Part of a network of reactions for the thermal atomic layer deposition of TiSi on itself. The slab was cut from the crystal at rev-vdW-DF2's lattice (a = 6.520, b = 3.632, c = 4.994 Å), and is 8.2 Å thick, with its lowest 56% of atoms held and Si outermost. In rev-vdW-DF2 it had the lowest surface energy of 38 endings of 9 low-index faces that aren't polar, each in its smallest cell, at chemical potentials midway between those of the film's equilibria with its two neighbouring solids. In rev-vdW-DF2's tests of this slab with Cl, CO and an adatom, a finer k-mesh than the energies' moved an energy of adsorption by up to 0.005 eV (0.3%), a wider cell (where the site was the same) by 0.006 eV (0.4%), and more held layers by 0.03 eV (1.6%), where the percentages are of those energies' mean size.", "method": "Plane-wave PAW DFT in our DFT code. rev-vdW-DF2 made the structures and vibrations, from starts that learned potentials proposed, and r²SCAN+rVV10, optB88-vdW and RPBE are single points on those structures. optB88-vdW is close kin to rev-vdW-DF2, so their agreement shows little, and RPBE has no dispersion, so it binds large fragments too weakly. A star marks what is adsorbed. Each fragment is alone in its cell on a clean face, where a film that grows is crowded and rough. Energies are electronic, with no zero-point energy unless they say so. The slab is Ti32Si32, with its lowest 36 atoms held, in a cell of 0.97 nm² by 25 Å, with a dipole correction. Its k-mesh is 2×2 shifted for structures and 3×3 shifted for energies, which are extrapolated from a Gaussian smearing of 0.2 eV. Each energy had a search for lower electronic states. rev-vdW-DF2's also tested for a magnet, and the other methods have spin only where it found one. Wavenumbers are with the slab held still, so by the reduced mass the stretch of a bond to one of its atoms is too low, by up to about half where that atom is much the lighter. Reactants and products are each at their lowest found, and apart, from runs that aren't among those timed here. Atoms count as bonded within 1.22 times the sum of their covalent radii plus 0.1 Å, and hollows of different stacking aren't told apart.", "search": "The learned potential PET-MAD began 18 scans and 40 guesses with the bonds half made, and refined the lowest, which it also tried at 24 other places. Another learned potential climbed from 32 copies of the lowest tops. DFT tried 2 of the lowest paths, and a lower one may exist. Moves between sites and conformers are taken to be faster than the step. One calculator jumped between all these structures, which is the likely cause of any warning on its trajectory's energy.", "known_errors": ["Against 15 barriers of small molecules on Ru, Rh, Ir and NiAl, derived from measurements (three are those of functionals that match molecular beams, one of them RPBE), the mean absolute error was 0.41 eV (46% of the mean size) in rev-vdW-DF2, 0.50 (55%) in r²SCAN+rVV10, 0.35 (39%) in optB88-vdW and 0.16 (18%) in RPBE. On average rev-vdW-DF2 put the 7 from the gas 0.56 eV (77%) too low, the 5 splittings on the surface 0.29 eV (31%) too low and the 3 recombinations 0.28 eV (22%) too high. In rev-vdW-DF2, 29 differences between them of over 0.2 eV (0.87 on average) were 58% off, and 86% had the right sign. So rev-vdW-DF2 missed our pass mark (0.2 eV and 25%, with differences under 50% off and 85% right in sign). RPBE met it. Trends between faces are barely tested. No measured case had a halogen, a precursor or a large ligand, or was on Mo or a silicide.", "In all 26 whole reactions that were checked against tabulated enthalpies (of metal halides, carbonyls and RuO₄), all four methods put the way from the gaseous precursor to the film too far uphill, by a mean 1.6 to 1.9 eV a molecule (47% to 57% of the mean size). Their spread doesn't show this error, and how it's shared among the steps is unknown.", "A random 162 steps were searched again on PET-MAD alone, about three times as hard and from another seed. In rev-vdW-DF2 its top was over 0.1 eV lower (about 14% of a typical barrier) in 24, and that much higher in 11. Only 10 of the lower ones were converged saddles that lead to the products, and those were at most 0.5 eV lower.", "As a test of the program alone, VASP made r²SCAN+rVV10 single points on the same structures for 1099 steps of smaller fragments without spin. Its barriers differed from our DFT code's by a mean 0.004 eV (0.6% of their mean size), and by at most 0.03."], "outcome": "The top is a saddle that was converged on DFT's forces, with a negative curvature along its mode. DFT relaxations from its two sides gave the structures before and after it. Those could stop at 0.05 eV/Å, so either may be a shelf and no true minimum.", "top_above_the_reactants_eV": {"rev-vdW-DF2": 1.0, "r²SCAN+rVV10": 1.09, "optB88-vdW": 1.05, "RPBE": 1.11, "range": "0.11 eV, 10% of their mean size (0.09 eV without RPBE)"}, "reaction_energy_eV": {"rev-vdW-DF2": 0.2, "r²SCAN+rVV10": 0.4, "optB88-vdW": 0.31, "RPBE": 0.62, "range": "0.42 eV, 110% of their mean size (0.20 eV without RPBE)", "signs": "agree"}, "rates": {"about": "By transition-state theory, at kT/h over the highest in free energy of the top and the two sides, with no tunnelling, diffusion or count of equivalent paths. Where two fragments meet, a constant is per site, and is to be multiplied by both coverages. The adsorbate's atoms vibrate harmonically on a rigid slab, with imaginary modes and those under 50 cm⁻¹ raised to that, which understates the entropy of what is loosely bound.", "°C": [200, 300, 400], "forward": {"rev-vdW-DF2_zero_point_change_to_the_top_eV": -0.16, "rev-vdW-DF2_prefactor_over_the_top_at_300_°C_per_s": "1.9e+12", "log10_rate_constant_per_s": {"rev-vdW-DF2": [3.3, 4.9, 6.0], "r²SCAN+rVV10": [2.4, 4.1, 5.4], "optB88-vdW": [2.7, 4.4, 5.6], "RPBE": [2.1, 3.9, 5.2], "range": [1.2, 1.0, 0.8], "range_without_RPBE": [0.9, 0.8, 0.6]}}, "backward": {"rev-vdW-DF2_zero_point_change_to_the_top_eV": -0.01, "rev-vdW-DF2_prefactor_over_the_top_at_300_°C_per_s": "1.3e+13", "log10_rate_constant_per_s": {"rev-vdW-DF2": [4.6, 6.1, 7.2], "r²SCAN+rVV10": [5.8, 7.1, 8.0], "optB88-vdW": [5.2, 6.6, 7.6], "RPBE": [8.0, 8.9, 9.5], "range": [3.4, 2.8, 2.3], "range_without_RPBE": [1.2, 1.0, 0.8]}}}, "in_rev-vdW-DF2": {"apart": {"Ti(Cp)*": "Ti to 2 Si and 3 Ti", "Ti(cyclo[CCHCHCHCH])*": "Ti to 2 Si and 3 Ti; C to 1 Si and 2 Ti; C to 1 Ti", "H*": "H to 1 Si and 2 Ti"}, "along_the_path": {"before": {"eV_against_the_top_on_the_structures_mesh": -0.99, "parting_C8–H9_Å": 1.11, "bonded": "Ti to 2 Si and 3 Ti"}, "top": {"eV_against_the_top_on_the_structures_mesh": 0.0, "parting_C8–H9_Å": 1.68, "bonded": "Ti to 2 Si and 3 Ti; C to 1 Ti; H to 1 Si and 1 Ti"}, "after": {"eV_against_the_top_on_the_structures_mesh": -0.07, "parting_C8–H9_Å": 2.2, "bonded": "Ti to 2 Si and 3 Ti; C to 1 Ti; H to 1 Si and 1 Ti"}}, "at_the_top": {"bonds_to_the_slab_Å": {"Ti1–Si(s)": [2.44, 2.76], "Ti1–Ti(s)": [2.96, 3.06, 3.08], "C8–Ti(s)": [2.24], "H9–Si(s)": [1.76], "H9–Ti(s)": [1.88]}, "own_bonds_Å": {"Ti1–C2": 2.4, "Ti1–C4": 2.4, "C2–C4": 1.42, "Ti1–C6": 2.3, "C4–C6": 1.41, "Ti1–C8": 2.19, "C6–C8": 1.44, "Ti1–C10": 2.3, "C2–C10": 1.42, "C8–C10": 1.45}, "bader_charge_e": -0.04, "bader_charges_e": {"Ti1": 1.2, "C2": -0.16, "C4": -0.14, "C6": -0.16, "C8": -0.47, "C10": -0.16}, "work_function_eV": {"clean": 4.59, "with_it": 4.08}, "d_band_centre_of_the_bonded_atoms_when_clean_eV": 1.03, "moment_of_the_cell_μB": 0.82, "largest_move_of_a_slab_atom_Å": 0.33, "wavenumbers_cm-1": "569i 68 91 115 178 204 253 317 342 424 581 635 711 772 783 814 831 837 872 998 1029 1046 1103 1156 1264 1292 1334 1390 1397 3079 3111 3130 3135", "structure_Å": "Ti1 0.00 0.00 1.40; C2 0.68 -0.37 3.68; H3 0.95 0.43 4.37; C4 -0.62 -0.92 3.53; H5 -1.51 -0.63 4.09; C6 -0.55 -1.92 2.53; H7 -1.39 -2.54 2.20; C8 0.78 -1.96 1.97; H9 0.63 -3.42 1.14; C10 1.54 -1.02 2.77; H11 2.60 -0.80 2.62; Si(s) -0.29 -0.44 -0.98; Ti(s) 1.98 0.78 -0.82; Ti(s) 1.28 -2.27 -0.19; Ti(s) -0.90 2.12 -0.45; Si(s) -2.43 0.07 0.10; Si(s) -0.24 -4.44 0.01"}}, "run_times": ["a search for a fragment's poses with the learned potential PET-MAD (75 atoms): 870 s on 16 vCPUs (Intel Xeon).", "a search for a step's saddles with the learned potential PET-MAD (75 atoms): 822 s on 16 vCPUs (Intel Xeon).", "rev-vdW-DF2 search for a saddle and its ends in our DFT code, with the learned potential PET-MAD choosing the steps (75 atoms): 533 s on 16 vCPUs (AMD EPYC).", "rev-vdW-DF2 relaxation of a slab in our DFT code (64 atoms): 52 s on 16 vCPUs (Intel Xeon).", "rev-vdW-DF2 single point on a slab in our DFT code, with a search for lower electronic states, 3 runs (64 to 75 atoms): 60 to 233 s each on 16 vCPUs (AMD EPYC, Intel Xeon).", "r²SCAN+rVV10 single point on a slab in our DFT code, with a search for lower electronic states, 2 runs (64 to 75 atoms): 346 to 545 s each on 16 vCPUs (Intel Xeon).", "optB88-vdW single point on a slab in our DFT code, with a search for lower electronic states, 2 runs (64 to 75 atoms): 72 to 267 s each on 16 vCPUs (Intel Xeon).", "RPBE single point on a slab in our DFT code, with a search for lower electronic states, 2 runs (64 to 75 atoms): 32 to 173 s each on 16 vCPUs (Intel Xeon).", "searches for saddles and their ends with a learned potential, and not DFT (75 atoms): 23 s on one shared H100.", "rev-vdW-DF2 force constants of an adsorbate by finite differences in our DFT code, 2 runs (75 atoms): 492 to 763 s each on 16 vCPUs (AMD EPYC, Intel Xeon)."]}